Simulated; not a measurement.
{"formula": "Zr5NbRu4", "space_group": "P4/mmm", "property": "orbital make-up of the electronic states", "method": {"name": "r²SCAN, with Löwdin's projections of the states", "program": "our DFT code", "known_error": "In our tests on 61 crystals, our DFT code and VASP agreed within 0.05 eV on a centre and 1 point on a share nine times in ten, but another choice of orbitals often changes a share by 10 to 60% of itself, and typically moves a centre by 0.1 eV, or by 0.3 for an early metal's d and 0.7 for a metal's p."}, "notes": ["Our DFT code projects the states on free atoms' orbitals, made orthogonal by Löwdin's method, and our own script averages over energy, so counts and shares are approximate.", "A shell's centre is the mean energy of the middle 80% of its filled states, over all its element's atoms, and its marks are the means around their 10% and 90% points. Its count includes its share of the bonds, so a formally empty shell has one too.", "Energies are from the Fermi level, and states are counted down to −12 eV, or −17 for Zr 4d and Nb 4d. A shell may have gaps between its marks, so its centre is a mean and needn't be a level. Weight in a distant band can pull a mark far out, and the centre too.", "Densities of states are of both spins, and are converged to about 5%, except beside narrow peaks and in dips. Those at the Fermi level are averaged over about 0.1 eV, so beside a steep edge they take in its tail.", "The rest of the states lies in shells that aren't named, such as most elements' outer s, or in no orbital, as between the atoms. Most metals' empty p shells aren't projected on, so their neighbours' counts and shares take in part of that weight."], "structure": {"cell": {"a": 3.263, "c": 16.829}, "sites": [["Zr", "1a", 0, 0, 0], ["Zr", "2g", 0, 0, 0.1943], ["Zr", "2g", 0, 0, 0.3877], ["Nb", "1d", 0.5, 0.5, 0.5], ["Ru", "2h", 0.5, 0.5, 0.0968], ["Ru", "2h", 0.5, 0.5, 0.2901]], "relaxed_in": "r²SCAN", "starting_structure": "a calculated one from the Alexandria database"}, "values": {"filled_shells": {"Zr 4d": {"electrons_per_atom": 2.9, "centre_eV": -2.57, "lower_mark_eV": -4.2, "upper_mark_eV": -0.7}, "Nb 4d": {"electrons_per_atom": 4.3, "centre_eV": -1.52, "lower_mark_eV": -3.1, "upper_mark_eV": -0.4}, "Ru 4d": {"electrons_per_atom": 7.4, "centre_eV": -2.68, "lower_mark_eV": -4.1, "upper_mark_eV": -1.4}}, "states_at_the_fermi_level_per_eV_per_atom": 0.45, "mean_states_per_eV_per_atom_in_ranges_from_the_fermi_level": {"−1.5 to 0 eV": 0.72, "−0.3 to 0 eV": 0.44, "0 to 0.3 eV": 0.51, "0 to 1.5 eV": 0.88}, "shares_at_the_fermi_level_percent": {"Zr 4d": 40, "Nb 4d": 23, "Ru 4d": 19, "the rest": 18}, "states_at_the_fermi_level_per_eV_per_atom_of_its_element": {"Zr 4d": 0.36, "Nb 4d": 1.03, "Ru 4d": 0.22}}, "ground_state": {"method": "r²SCAN", "program": "our DFT code", "energy_above_hull_meV_per_atom": 26, "magnetic_order": "none"}, "notes_on_the_results": {"notes": ["Within 1.5 eV of the Fermi level the density of states, per eV and atom and averaged over about 0.1 eV, is highest (1.29) at +1.30 eV. Within 1.5 eV of the Fermi level it is lowest (0.44) at −0.20 eV."]}, "run_times": {"this_property": ["Our DFT code, r²SCAN single point with density of states (10 atoms, 363 k-points, 1,600-point k-mesh for the density of states): 19 s on 16 vCPUs (AMD EPYC)."]}}